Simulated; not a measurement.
{"formula": "Au2ZrAl", "space_group": "Fm-3m", "property": "surface energy and work function", "of": {"face": "(1 0 0)", "terminations": ["ZrAl, with 2 Au at 1.65 Å beneath it as cut", "2 Au, with ZrAl at 1.65 Å beneath it as cut"]}, "method": {"name": "r²SCAN on a slab", "program": "dft", "known_error": "In our r²SCAN tests, work functions were 0.2 eV too low on average and up to 0.7 (37 faces of 16 crystals), and five elements' mean surface energies within 21% of measurement; compounds' are untested."}, "notes": ["The surface stress is rough: in our test on one face of a metal, it went from 0.8 to 1.9 N/m with the mesh and the thickness.", "The cut breaks 18.3 Au–Al (2.86 Å), 18.3 Au–Zr (2.86 Å), 9.2 Au–Au (3.31 Å) and 9.2 Zr–Al (3.31 Å) bonds per nm², for the two new faces together.", "The slab's two sides differ, so its energy and stress are their means, and any pair of numbers is in the order of the terminations.", "The slab is bare and stoichiometric. A learned potential (PET-OMat) chose its cut and starting positions, from which r²SCAN relaxed it, with its middle held. A reconstruction may have been missed, and no other thickness was tried.", "The values leave out spin–orbit coupling."], "values": {"mean_surface_energy_J_per_m2": 1.61, "work_function_eV": [3.75, 4.83], "mean_tensile_surface_stress_averaged_over_directions_N_per_m": 1.9, "outer_atoms_move_out_from_slab_middle_A": [{"Zr": -0.09, "Al": -0.11}, {"Au": -0.14}]}, "structure": {"cell": {"a": 6.61}, "sites": [["Au", "8c", 0.25, 0.25, 0.25], ["Zr", "4a", 0, 0, 0], ["Al", "4b", 0.5, 0.5, 0.5]], "relaxed_in": "r²SCAN", "starting_structure": "a calculated one from the Materials Cloud three-dimensional crystals database, as copied in the data set Massive Atomic Diversity", "slab": {"atoms": 20, "thickness_A": 16.5, "surface_cell": {"a": 4.67, "b": 4.67, "gamma": 90.0}}}, "ground_state": {"method": "r²SCAN", "program": "dft", "energy_above_hull_meV_per_atom": 39, "magnetic_order": "none"}, "notes_on_the_results": {"notes": ["Another cut of this face gives 1.66 J/m²."]}, "run_times": {"this_property": ["The learned potential PET-OMat, first guess at the structure, which DFT may not use (4 atoms): 12 s on 4 vCPUs (Intel Xeon).", "The learned potential PET-OMat, screening and relaxations of candidate slabs, 3 runs (at most 112 atoms): from 31 s (1 face) to 2.3 min (8 faces) on 16 vCPUs (AMD EPYC), summing to 3.6 min.", "r²SCAN relaxation in a fixed cell (28 atoms, 48 k-points, cell with vacuum, 7 steps): 3.0 min on 4 vCPUs (Intel Xeon 6975P-C).", "r²SCAN relaxation in a fixed cell, 5 runs (cell with vacuum): from 20 s (16 atoms, 64 k-points, 5 steps) to 2.0 min (32 atoms, 40 k-points, 6 steps) on 16 vCPUs (Intel Xeon), summing to 4.9 min.", "r²SCAN single point, 3 runs: from 18 s (4 atoms, 2,880 k-points) to 2.2 min (28 atoms, 108 k-points, cell with vacuum) on 4 vCPUs, summing to 3.5 min.", "r²SCAN single point, 6 runs: from 14 s (16 atoms, 144 k-points, cell with vacuum) to 57 s (32 atoms, 84 k-points, cell with vacuum) on 16 vCPUs, summing to 3.4 min.", "r²SCAN single point (4 atoms, 2,448 k-points): 46 s on 4 vCPUs (AMD EPYC 7R43).", "Together these used 3.7 vCPU-hours.", "These runs were for 6 cuts of its faces together."]}}